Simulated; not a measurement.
{"formula": "MgCd7O8", "space_group": "P3m1", "property": "Seebeck coefficient against doping and temperature", "of": {"carriers": "electrons"}, "method": {"name": "Boltzmann equation at a constant relaxation time, on HSE06's bands with spin–orbit coupling, as our own script fitted them to its levels and r²SCAN's", "program": "The DFT code and BoltzTraP2 26.3.1", "known_error": "In our tests on 16 doped crystals with gaps under 1 eV in r²SCAN, it missed 66 measured coefficients by 20 μV/K in the median, and nine in ten by under 70."}, "notes": ["BoltzTraP2 interpolated the bands from 54 k-points that symmetry leaves distinct, and misses further points near the edges by about 1 meV.", "Each mass is that of one parabolic band with as many electrons and the same conductivity or Seebeck coefficient.", "The values without an axis are for grains of all orientations side by side.", "While one sign of carrier conducts, the coefficient depends on how the relaxation time changes with energy, and not on its length. The second set of values has scattering in proportion to the density of states, which in doped crystals missed measurements by more, nearly always falling short, and sometimes had the wrong sign.", "The highest power factor is sought among the dopings of 10¹⁷ to 10²¹ per cm³ that give the coefficient the carriers' own sign, and leave the Fermi level within 0.5 eV of the gap.", "Doping only moves the Fermi level in the static crystal's bands, which is crude at 10²¹ per cm³. Phonon drag and polarons are left out, and whether the crystal can be so doped or so heated isn't calculated.", "The remaining notes are on the crystal's structure and ground state.", "The gap of an oxide of Zn, Cd, In or tetravalent Sn in r²SCAN is often half the real one."], "caution": "Some of these results are doubtful; see the notes after them.", "structure": {"cell": {"a": 7.184, "c": 5.597}, "sites": [["Mg", "1a", 0, 0, 0], ["Cd", "1b", "1/3", "2/3", 0.4919], ["Cd", "3d", 0.5026, 0.4974, 0.9916], ["Cd", "3d", 0.8376, 0.1624, 0.498], ["O", "1a", 0, 0, 0.3512], ["O", "1b", "1/3", "2/3", 0.8873], ["O", "3d", 0.5019, 0.4981, 0.3877], ["O", "3d", 0.8464, 0.1536, 0.8947]], "relaxed_in": "r²SCAN", "starting_structure": "a calculated one, made by putting other elements into a structure from the Materials Project or the Crystallography Open Database and relaxing it with the learned potential PET-OMat"}, "values": {"net_doping_per_cm3": [1e+18, 1e+19, 1e+20, 1e+21], "seebeck_coefficient_microvolt_per_K": {"300 K": [-295, -122, -33, null], "600 K": [-386, -198, -65, null], "900 K": [-441, -249, -95, null]}, "seebeck_coefficient_with_scattering_by_density_of_states_microvolt_per_K": {"300 K": [-244, -84, -13, null], "600 K": [-332, -148, -29, null], "900 K": [-384, -193, -48, null]}, "seebeck_coefficient_by_axis_microvolt_per_K": {"a": {"300 K": [-294, -122, -32, null], "600 K": [-385, -197, -63, null], "900 K": [-440, -248, -93, null]}, "c": {"300 K": [-295, -123, -34, null], "600 K": [-387, -199, -67, null], "900 K": [-444, -251, -98, null]}}, "conductivity_over_relaxation_time_1e18_per_ohm_m_s": {"300 K": [0.13, 1.2, 10, null], "600 K": [0.12, 1.2, 9.8, null], "900 K": [0.11, 1.1, 9.5, null]}, "conductivity_over_relaxation_time_by_axis_1e18_per_ohm_m_s": {"a": {"300 K": [0.13, 1.3, 10, null], "600 K": [0.12, 1.2, 9.9, null], "900 K": [0.12, 1.1, 9.6, null]}, "c": {"300 K": [0.12, 1.2, 9.8, null], "600 K": [0.12, 1.1, 9.7, null], "900 K": [0.11, 1.1, 9.5, null]}}, "undoped_seebeck_coefficient_microvolt_per_K": {"900 K": -660}, "undoped_seebeck_coefficient_with_scattering_by_density_of_states_microvolt_per_K": {"900 K": -785}, "undoped_seebeck_coefficient_by_axis_microvolt_per_K": {"a": {"900 K": -638}, "c": {"900 K": -709}}, "undoped_conductivity_over_relaxation_time_1e18_per_ohm_m_s": {"900 K": 0.0011}, "undoped_conductivity_over_relaxation_time_by_axis_1e18_per_ohm_m_s": {"a": {"900 K": 0.0012}, "c": {"900 K": 0.0011}}, "undoped_carriers_of_each_sign_per_cm3": {"900 K": 9000000000000000.0}, "fermi_level_above_the_conduction_band_bottom_eV": {"300 K": [-0.02, 0.07, 0.32, null], "600 K": [-0.1, 0.04, 0.31, null], "900 K": [-0.2, -0.01, 0.3, null]}, "conductivity_mass_in_electron_masses": {"300 K": [0.22, 0.23, 0.28, null], "600 K": [0.23, 0.24, 0.29, null], "900 K": [0.25, 0.25, 0.3, null]}, "seebeck_mass_in_electron_masses": {"300 K": [0.21, 0.21, 0.23, null], "600 K": [0.22, 0.22, 0.24, null], "900 K": [0.22, 0.22, 0.24, null]}, "highest_power_factor_over_relaxation_time_1e10_W_per_m_K2_s": {"300 K": 1.8, "600 K": 5.0, "900 K": 9.0}, "doping_at_that_power_factor_per_cm3": {"300 K": 8e+18, "600 K": 3e+19, "900 K": 5e+19}, "seebeck_coefficient_at_that_power_factor_microvolt_per_K": {"300 K": -134, "600 K": -134, "900 K": -137}, "gap_of_these_bands_eV": 1.45}, "ground_state": {"method": "r²SCAN", "program": "dft", "energy_above_hull_meV_per_atom": 89, "magnetic_order": "none"}, "notes_on_the_results": {"notes": ["The bands are r²SCAN's, corrected by a fit to HSE06's own levels at 36 k-points. Near the edges the fit misses a point that is left out of it by about 5 meV, on average.", "The bands have a gap of 1.45 eV, against a gap of 0.49 eV in r²SCAN with spin–orbit coupling.", "Within 0.3 eV of their bottom, the conduction bands have minima at Γ (one valley). Near the valence band's top the fit misses one of HSE06's own levels by 26 meV.", "The undoped values hang on the gap, and the coefficient above all on the assumption that electrons and holes have the same relaxation time. At 900 K they hold only for a perfect crystal, since a real one's defects can outnumber so few carriers. At 900 K the coefficient can be tens of μV/K off, since the sums count no state over 18 kT from the Fermi level. At 300 and 600 K the gap is too wide for the sums to give them.", "A null Seebeck coefficient at one doping is where the Fermi level would lie over 0.5 eV beyond the gap, which wasn't calculated."]}, "run_times": {"this_property": ["r²SCAN+SOC single point with band energies, 4 runs (16 atoms, 96 k-points): from 16 s (bands at 15 k-points) to 40 s (bands at 32 k-points) on 16 vCPUs (AMD EPYC), summing to 1.9 min.", "Gaussian-process model of a hybrid's correction to the bands, 3 runs: 1 s each on 4 vCPUs (AMD EPYC), summing to 3 s.", "HSE06+SOC single point with band energies, 4 runs (16 atoms, 18 k-points, light settings): from 97 s (bands at 6 k-points) to 3.2 min (bands at 9 k-points) on 32 vCPUs (AMD EPYC), summing to 10 min.", "BoltzTraP2, band interpolation and Boltzmann transport (16 atoms, 24 bands, 54 irreducible k-points): 4 s on 4 vCPUs (AMD EPYC).", "BoltzTraP2, band interpolation and search for valleys (16 atoms, 24 bands, 54 irreducible k-points): 2 s on 4 vCPUs (AMD EPYC).", "Together these used 6.0 vCPU-hours."]}}